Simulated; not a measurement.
{"material": "amorphous Si₆₁Mg₃₉ oxide", "nominal_atomic_percent": {"Mg": 14.94, "O": 61.69, "Si": 23.37}, "how_its_cells_were_made": "The learned potential PET-MAD-S 1.6 cooled 6 melts of about 100 atoms (starting temperature 3700 to 4300 K) at 81 to 95 K/ps, with its pressure corrected to DFT's, to 45% of their starting temperature, and then to 300 K in a few ps. VASP, in r²SCAN+rVV10 without spin, then relaxed each glass's atoms and volume at 0 K. Springs kept the hot anions from pairing. So fast a quench leaves more disorder than a real glass has, and the composition may really crystallise or unmix.", "cell": "Number 4 of 6. One cell's values scatter about the glass's.", "atoms_in_the_cell": {"Mg": 15, "O": 63, "Si": 24}, "structure": {"method": "A learned potential's quench, last relaxed in r²SCAN+rVV10 by our DFT code.", "cubic_cell_side_angstrom": 10.929, "positions_angstrom": {"Mg": [[2.74, 2.48, 10.47], [8.25, 2.89, 10.5], [9.35, 7.63, 1.86], [10.62, 7.15, 4.78], [0.09, 9.32, 6.54], [2.49, 5.14, 10.91], [1.94, 6.66, 2.39], [2.34, 9.54, 2.07], [8.42, 10.47, 8.53], [8.23, 5.69, 9.91], [5.14, 0.22, 3.2], [7.19, 4.64, 6.8], [3.88, 10.1, 6.26], [7.59, 1.36, 5.28], [8.14, 0.23, 1.79]], "O": [[9.29, 9.61, 2.33], [8.83, 8.34, 8.63], [4.83, 9.26, 10.85], [9.31, 6.51, 3.51], [4.39, 10.73, 7.95], [3.08, 8.04, 3.09], [5.8, 1.56, 4.46], [1.51, 9.54, 0.15], [0.25, 5.04, 7.86], [10.7, 2.52, 8.32], [7.41, 0.35, 6.97], [8.63, 3.94, 3.35], [5.65, 8.01, 2.61], [5.93, 7.51, 9.0], [3.21, 2.12, 8.5], [5.09, 6.03, 0.72], [9.55, 4.26, 9.89], [2.7, 4.87, 1.98], [3.8, 10.72, 1.81], [2.48, 6.36, 7.37], [6.95, 7.8, 0.38], [1.41, 1.23, 6.83], [0.95, 5.81, 5.3], [10.72, 0.75, 0.72], [10.21, 10.79, 7.55], [6.82, 4.35, 10.48], [4.87, 7.12, 4.92], [4.61, 9.7, 4.44], [6.23, 0.11, 1.49], [7.32, 5.98, 2.13], [2.07, 1.88, 1.27], [8.57, 1.23, 3.64], [3.67, 2.92, 3.65], [0.44, 8.14, 2.46], [7.71, 2.84, 6.72], [8.5, 2.17, 1.31], [4.45, 0.97, 10.42], [8.22, 1.53, 9.14], [10.75, 2.41, 2.75], [5.62, 5.89, 6.82], [9.84, 7.64, 6.46], [2.22, 3.83, 6.65], [3.72, 1.75, 5.96], [2.94, 8.19, 9.16], [4.82, 5.24, 3.5], [0.45, 7.91, 9.3], [7.14, 8.03, 6.72], [8.21, 5.92, 7.9], [4.01, 4.11, 10.27], [9.93, 9.77, 10.3], [1.02, 0.47, 9.35], [0.88, 10.8, 2.78], [1.29, 3.88, 10.03], [2.04, 9.02, 6.73], [5.2, 3.95, 5.58], [7.11, 5.51, 4.8], [5.79, 2.08, 8.36], [7.02, 9.95, 9.72], [4.4, 8.23, 7.07], [10.72, 9.25, 4.66], [9.44, 7.09, 10.9], [5.1, 3.57, 1.56], [1.98, 6.97, 0.4]], "Si": [[4.52, 8.21, 3.78], [8.1, 5.45, 3.48], [6.15, 6.94, 1.52], [10.72, 9.54, 3.11], [0.35, 10.64, 10.58], [1.41, 5.28, 6.73], [3.99, 4.15, 2.63], [7.3, 1.72, 7.83], [10.92, 3.96, 9.08], [1.78, 8.1, 10.24], [9.88, 8.2, 9.84], [4.89, 10.74, 0.62], [0.75, 1.37, 1.92], [5.33, 4.45, 0.19], [8.53, 7.39, 7.31], [9.1, 2.49, 2.77], [5.77, 7.42, 7.38], [0.27, 1.04, 7.98], [4.56, 1.12, 8.76], [2.6, 2.32, 6.99], [5.41, 5.56, 5.04], [2.86, 7.91, 7.56], [4.65, 2.59, 4.91], [6.18, 8.7, 10.12]]}}, "density": {"method": "The volume that VASP's r²SCAN+rVV10 gave after the learned potential's quench.", "known_error": "It was 4% from the measured density (root mean square) in 45 oxide glasses and dense films.", "g_per_cm3": 2.6}, "thermal_conductivity": {"method": "Calculated by the harmonic theory of Allen and Feldman, in r²SCAN+rVV10 without spin, by our plane-wave PAW DFT code. That relaxed the cell's atoms again at its volume, to 0.003 eV/Å, and found its force constants by perturbation theory, at 500 eV and Γ. They were interpolated to 4×4×4 wavevectors, with the long-ranged forces of the Born charges. A mode's diffusivity sums its couplings to the others by the heat flux, and we gave that sum's delta function a Gaussian's standard deviation of 1.4 meV, which is four spacings of the lower half of the modes. The modes have Bose–Einstein statistics, and the structure is frozen at every temperature. Anharmonicity, the long free paths of sound waves, any electrons' heat and a film's interfaces are left out.", "known_error": "It usually reads low, and it failed its check on films. For about 55 bulk oxide glasses at room temperature, it gave a median 0.8 of the measured value, and 0.65 to 1.1 for eight in ten. About a quarter of those were measured as diffusivities, which we multiplied by our own heat capacities. For 19 oxide and nitride films the median was 0.8 too, but that range was 0.5 to 1.6, and it predicted the changes between one laboratory's films no better than assuming none. In–Zn and In–Ga–Zn oxides read 0.45 to 0.75, and no oxide of Hf or Zr could be checked. Other temperatures are nearly unchecked, and the cold values can be much lower still, as Si₃N₄'s was at 100 K.", "at_300_k_w_per_m_k": 1.01, "along_x_y_and_z_at_300_k_w_per_m_k": [0.967, 0.985, 1.08], "by_temperature_w_per_m_k": {"100 K": 0.484, "150 K": 0.689, "200 K": 0.833, "250 K": 0.935, "300 K": 1.01, "400 K": 1.11, "500 K": 1.17, "600 K": 1.21}}, "dielectric_response": {"method": "Perturbation theory in r²SCAN+rVV10 by our DFT code, on a shifted 2×2×2 mesh, with the ions' part from the harmonic modes at Γ. One soft mode can dominate that part in a cell.", "known_error": "These weren't themselves checked against measurements. In 356 oxide cells both constants were a median 2% above those of a method in VASP, whose static constant erred by about 25% against measured oxides. That one was 1.6 to 1.8 times too high for five of nine films with much La or Zr, and only 0.4 to 0.6 of the four highest measured constants, those of Nb₂O₅, SrTa₂O₆, LaLuO₃ and a bismuth borate.", "electronic_dielectric_constant": 2.43, "static_dielectric_constant": 5.99, "mean_born_charges_e": {"Mg": 2.01, "O": -1.66, "Si": 3.09}}, "run_times": ["r²SCAN+rVV10 relaxation, perturbation theory with a field and Allen–Feldman sums in our DFT code (102 atoms): 402 s on 16 vCPUs (AMD EPYC)."]}